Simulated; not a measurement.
{"material": "amorphous SiO₂/largely crystalline HfO₂ with an oxide layer of Nb", "family": "dipole layers between amorphous silica and largely crystalline hafnia", "design": {"dopant": "Nb", "codopant": null, "share": 50}, "added_cations_1e14_per_cm2": {"Nb": 7.26}, "method": "Learned potentials made this structure. NEP89 quenched the two films, and PET-MAD relaxed them, and then, with every mass set to 25 u, melted the middle of the stack at 5000 K, held it at 3200 K for 4.5 ps, cooled it to 1400 K in 9 ps and then to 100 K, and relaxed it. r²SCAN at 500 eV (PAW, Γ point, dipole correction) then relaxed it for up to 12 steps, towards 0.12 eV/Å. Atoms tagged 0 stayed where the potentials put them, and those tagged 2 moved as one body. The undoped stacks' and crystalline oxides' values were calculated beforehand in the DFT code, with the same PAW files. A threshold shift is the vacuum step of a blank, which is the same stack with a layer of HfO₂, less this stack's.", "check_against_measurements": "This method missed its check: for six elements, differences between mean shifts were 0.32 V off, where 0.25 was allowed and predicting no change gives 0.44. That supports a large change's direction, and not its size. The other quantities are unchecked. No measured shift was compared for Nb.", "limits": "There is no silicon channel, gate metal or fixed charge, and the layer was put at the interface by hand. The potentials have no explicit long-range electrostatics. PET-MAD's energies favour large dipoles more than r²SCAN's do, so it probably exaggerates differences between layers. The slab's free faces can set its gap. The melt's height is fixed by an assumed volume for each oxide, which the added thickness mostly repeats.", "note": "This is one small glass. Its step scatters from glass to glass by 0.6 to 1.2 V, depending on the layer, so only the mean of many is a prediction. A state's shares are as the DFT code divides it among the atoms, and another division would give other shares.", "zero_of_the_shifts": "The blank only adds HfO₂ to HfO₂, which should shift nothing, yet its vacuum step lies 0.26 ± 0.05 V from that of the stack with no layer, for an unknown cause. So the zero of these shifts is unsure by about that much, and those from the blank were mostly more negative than the measured ones. This layer's mean shift is negative from the blank and positive from the stack with no layer, so the calculation doesn't show which way it moves a threshold.", "threshold_shift_of_all_cells_V": {"mean": -0.194, "standard_error": 0.054, "cells": 128, "mean_from_the_stack_with_no_layer": 0.071}, "r2SCAN": {"vacuum_step_hafnia_less_silica_eV": -1.499, "slab_gap_eV": 2.963, "highest_filled_state_shares": {"Si": 0.0, "O": 0.95, "Hf": 0.05, "Nb": 0.0}, "lowest_empty_state_shares": {"Si": 0.01, "O": 0.32, "Hf": 0.04, "Nb": 0.63}, "threshold_shift_V": -0.805, "largest_force_left_eV_per_angstrom": 0.093, "dopants": {"Nb": {"effective_coordination_number": 4.63, "oxygen_bond_angstrom": 1.915, "share_of_its_oxygens_on_Si": 0.29, "share_of_its_oxygens_on_Hf": 0.63}}, "Si_O_Si_bridges": 41, "oxygens_on_one_Si": 14, "O_O_bonds": 0}, "structure_from_the_learned_potentials": {"cell_angstrom": [10.5, 10.5, 30.0], "elements": "Si O Si Si Si O O Si O O Si O O O O O Si O Si O O O O Si O Si Si O O O O Si O O O Si Si Si O O O Si Si Si Si O Si O O O O O O Si O O Si O O O O O O O O O Si O O Si O O Hf Hf O O O O Hf O Hf O O O O O O O Hf O O O O Hf Hf O O O Hf Hf O O Hf Hf O O O Hf O O O O O O O Hf Hf O Hf O O O O O O O O Hf O Hf O Hf Hf O O Hf O Hf O Hf O Hf Hf O O O O O Nb O O O O Nb Nb O O O Nb Nb O O O Nb Nb O O O O Nb O O", "tags": "0001010000011000011101010110001101000011101101101010110000110100111010112122212111221112112122221221222122112211222122111122111212112112212211111111111111111111111111111111", "positions_angstrom": [[4.517, 4.554, 6.262], [3.075, 4.313, 6.956], [4.161, 9.939, 6.279], [9.518, 4.093, 12.072], [8.043, 7.101, 6.345], [4.329, 0.509, 10.297], [4.951, 3.144, 5.606], [3.866, 0.668, 8.76], [1.1, 3.578, 8.622], [8.564, 9.489, 8.711], [5.426, 1.963, 6.623], [9.316, 7.623, 10.465], [1.266, 10.248, 14.605], [9.339, 2.092, 8.35], [1.422, 2.11, 6.515], [8.844, 5.83, 5.748], [1.598, 0.598, 7.096], [2.241, 7.152, 13.744], [2.545, 0.748, 14.587], [9.647, 5.708, 12.244], [9.036, 8.365, 6.407], [3.953, 6.307, 11.719], [6.899, 2.22, 7.188], [2.92, 10.349, 17.289], [2.257, 0.732, 8.574], [5.395, 5.749, 11.228], [8.46, 9.009, 10.222], [7.51, 6.721, 7.843], [4.508, 1.939, 7.977], [8.569, 0.456, 6.454], [1.352, 6.701, 11.314], [10.301, 7.071, 11.647], [5.689, 4.797, 7.369], [1.651, 3.954, 15.168], [2.621, 10.382, 6.06], [6.006, 6.187, 8.141], [9.541, 4.578, 6.464], [8.461, 1.982, 6.969], [5.58, 4.134, 11.433], [5.655, 6.075, 9.688], [6.862, 9.106, 10.601], [9.264, 9.726, 7.244], [6.447, 3.248, 12.478], [2.488, 6.209, 12.396], [1.624, 3.633, 7.069], [2.276, 10.275, 18.753], [9.202, 9.434, 12.836], [5.227, 0.574, 5.808], [4.52, 10.363, 17.178], [0.638, 4.596, 6.205], [2.317, 2.035, 13.639], [5.017, 7.252, 7.421], [10.403, 8.295, 12.747], [6.744, 7.458, 13.327], [9.304, 4.631, 8.098], [4.519, 5.859, 5.271], [5.155, 7.275, 5.794], [0.322, 10.137, 7.288], [6.261, 1.654, 12.339], [3.912, 10.484, 14.352], [6.736, 7.377, 5.41], [8.285, 0.77, 16.321], [4.384, 8.617, 5.373], [4.37, 9.854, 7.919], [2.311, 4.632, 12.736], [9.77, 3.631, 10.55], [1.58, 3.504, 13.642], [8.979, 3.137, 5.947], [3.168, 4.417, 17.478], [10.008, 3.449, 8.983], [7.244, 6.442, 14.53], [9.295, 0.142, 13.87], [3.649, 2.934, 23.208], [2.999, 4.127, 19.654], [8.892, 1.523, 22.723], [3.651, 1.562, 24.683], [1.902, 4.052, 22.906], [0.607, 8.28, 21.009], [0.15, 2.938, 23.204], [6.503, 9.305, 18.881], [2.39, 1.098, 20.531], [7.124, 5.683, 20.661], [5.397, 1.524, 22.722], [3.647, 6.822, 24.654], [7.309, 0.22, 21.225], [5.972, 6.743, 18.578], [8.47, 3.879, 15.612], [1.904, 9.309, 22.894], [6.428, 2.984, 19.234], [8.244, 3.96, 18.814], [7.149, 4.383, 24.727], [3.511, 6.537, 18.998], [3.646, 4.38, 24.729], [0.152, 8.192, 23.175], [5.397, 5.53, 24.292], [8.898, 4.049, 22.912], [1.092, 7.631, 18.681], [3.655, 9.618, 24.713], [8.902, 0.268, 24.3], [8.803, 2.695, 17.243], [5.397, 4.05, 22.917], [0.151, 4.382, 24.721], [7.152, 8.189, 23.179], [6.556, 0.286, 17.502], [0.148, 6.822, 24.646], [5.395, 6.777, 22.7], [3.427, 2.728, 21.05], [8.816, 4.582, 20.711], [5.406, 9.307, 22.897], [1.902, 6.782, 22.696], [8.898, 6.778, 17.553], [2.08, 2.412, 18.893], [7.146, 1.564, 24.684], [0.154, 9.62, 24.713], [0.151, 1.563, 24.674], [7.748, 7.372, 19.345], [3.653, 8.19, 23.176], [7.146, 6.822, 24.655], [1.655, 3.097, 16.934], [3.464, 5.374, 21.207], [10.04, 8.586, 15.336], [9.083, 10.061, 11.328], [8.893, 6.778, 22.697], [7.156, 9.619, 24.718], [6.637, 8.126, 20.985], [9.494, 6.25, 19.829], [10.174, 2.988, 21.006], [1.901, 5.53, 24.285], [5.914, 4.858, 16.651], [7.147, 2.936, 23.21], [7.881, 8.558, 13.117], [5.136, 6.356, 20.636], [8.899, 5.53, 24.287], [8.996, 9.015, 19.488], [8.426, 1.333, 18.803], [5.404, 0.268, 24.301], [1.905, 1.526, 22.721], [9.008, 1.274, 20.684], [8.902, 9.307, 22.895], [1.905, 0.268, 24.299], [3.8, 7.944, 21.054], [4.792, 8.969, 15.385], [2.07, 6.926, 20.56], [7.452, 2.914, 21.031], [1.286, 5.237, 19.624], [0.074, 3.349, 13.044], [0.99, 6.626, 16.321], [4.333, 7.089, 16.147], [9.9, 0.083, 15.72], [6.666, 2.414, 17.29], [6.981, 1.289, 9.692], [0.014, 9.921, 17.437], [0.365, 0.393, 20.443], [4.518, 5.933, 17.523], [5.782, 9.996, 20.582], [5.67, 1.138, 19.335], [2.55, 1.194, 16.286], [8.012, 3.682, 12.494], [0.263, 9.298, 19.259], [1.286, 8.045, 15.189], [0.015, 4.17, 17.53], [0.029, 1.868, 16.322], [5.362, 8.157, 13.674], [0.005, 6.068, 18.031], [6.152, 0.406, 10.863], [6.532, 9.432, 16.013], [5.041, 4.401, 19.334], [5.921, 3.692, 13.969], [3.95, 10.496, 20.891], [6.934, 4.72, 15.168], [2.602, 8.995, 16.37], [6.576, 6.471, 12.058]]}, "structure_after_r2SCAN": {"cell_angstrom": [10.5, 10.5, 30.0], "elements": "Si O Si Si Si O O Si O O Si O O O O O Si O Si O O O O Si O Si Si O O O O Si O O O Si Si Si O O O Si Si Si Si O Si O O O O O O Si O O Si O O O O O O O O O Si O O Si O O Hf Hf O O O O Hf O Hf O O O O O O O Hf O O O O Hf Hf O O O Hf Hf O O Hf Hf O O O Hf O O O O O O O Hf Hf O Hf O O O O O O O O Hf O Hf O Hf Hf O O Hf O Hf O Hf O Hf Hf O O O O O Nb O O O O Nb Nb O O O Nb Nb O O O Nb Nb O O O O Nb O O", "tags": "0001010000011000011101010110001101000011101101101010110000110100111010112122212111221112112122221221222122112211222122111122111212112112212211111111111111111111111111111111", "positions_angstrom": [[4.517, 4.554, 6.262], [3.075, 4.313, 6.956], [4.161, 9.939, 6.279], [9.533, 4.077, 12.082], [8.043, 7.101, 6.345], [4.33, 0.508, 10.294], [4.951, 3.144, 5.606], [3.866, 0.668, 8.76], [1.1, 3.578, 8.622], [8.564, 9.489, 8.711], [5.426, 1.963, 6.623], [9.339, 7.636, 10.459], [1.33, 10.268, 14.724], [9.339, 2.092, 8.35], [1.422, 2.11, 6.515], [8.844, 5.83, 5.748], [1.598, 0.598, 7.096], [2.259, 7.148, 13.812], [2.607, 0.775, 14.672], [9.638, 5.694, 12.223], [9.036, 8.365, 6.407], [3.954, 6.311, 11.749], [6.899, 2.22, 7.188], [3.01, 10.404, 17.375], [2.257, 0.732, 8.574], [5.397, 5.754, 11.247], [8.457, 9.01, 10.231], [7.51, 6.721, 7.843], [4.508, 1.939, 7.977], [8.569, 0.456, 6.454], [1.359, 6.703, 11.37], [10.298, 7.07, 11.661], [5.689, 4.797, 7.369], [1.661, 3.934, 15.231], [2.621, 10.382, 6.06], [6.006, 6.187, 8.141], [9.541, 4.578, 6.464], [8.461, 1.982, 6.969], [5.592, 4.147, 11.504], [5.652, 6.053, 9.693], [6.854, 9.075, 10.578], [9.264, 9.726, 7.244], [6.463, 3.237, 12.527], [2.496, 6.218, 12.452], [1.624, 3.633, 7.069], [2.323, 10.345, 18.823], [9.173, 9.418, 12.888], [5.227, 0.574, 5.808], [4.608, 10.437, 17.3], [0.638, 4.596, 6.205], [2.342, 2.036, 13.694], [5.017, 7.252, 7.421], [10.355, 8.278, 12.763], [6.753, 7.413, 13.388], [9.304, 4.631, 8.098], [4.519, 5.859, 5.271], [5.155, 7.275, 5.794], [0.322, 10.137, 7.288], [6.274, 1.651, 12.333], [3.971, 10.502, 14.424], [6.736, 7.377, 5.41], [8.382, 0.783, 16.431], [4.384, 8.617, 5.373], [4.37, 9.854, 7.919], [2.337, 4.641, 12.807], [9.779, 3.61, 10.556], [1.596, 3.506, 13.695], [8.979, 3.137, 5.947], [3.268, 4.462, 17.569], [10.008, 3.449, 8.983], [7.31, 6.356, 14.527], [9.339, 0.077, 13.973], [3.748, 3.011, 23.329], [3.112, 4.185, 19.763], [8.991, 1.6, 22.844], [3.75, 1.639, 24.804], [2.001, 4.129, 23.027], [0.721, 8.35, 21.13], [0.249, 3.015, 23.325], [6.615, 9.349, 18.99], [2.47, 1.173, 20.64], [7.249, 5.742, 20.793], [5.496, 1.601, 22.843], [3.746, 6.899, 24.775], [7.382, 0.266, 21.363], [6.094, 6.777, 18.714], [8.566, 3.863, 15.683], [2.003, 9.386, 23.015], [6.544, 3.016, 19.326], [8.352, 4.007, 18.915], [7.248, 4.46, 24.848], [3.623, 6.537, 19.134], [3.745, 4.457, 24.85], [0.251, 8.269, 23.296], [5.496, 5.607, 24.413], [8.997, 4.126, 23.033], [1.218, 7.679, 18.823], [3.754, 9.695, 24.834], [9.001, 0.345, 24.421], [8.919, 2.725, 17.348], [5.496, 4.127, 23.038], [0.25, 4.459, 24.842], [7.251, 8.266, 23.3], [6.645, 0.314, 17.598], [0.248, 6.899, 24.767], [5.494, 6.854, 22.821], [3.51, 2.792, 21.168], [8.928, 4.614, 20.809], [5.506, 9.384, 23.018], [2.001, 6.859, 22.817], [9.038, 6.858, 17.683], [2.192, 2.474, 18.99], [7.246, 1.641, 24.805], [0.252, 9.697, 24.834], [0.25, 1.64, 24.795], [7.86, 7.428, 19.487], [3.752, 8.267, 23.297], [7.246, 6.899, 24.776], [1.756, 3.146, 17.027], [3.575, 5.421, 21.339], [10.149, 8.542, 15.398], [9.024, 10.058, 11.381], [8.992, 6.856, 22.818], [7.255, 9.696, 24.839], [6.727, 8.185, 21.104], [9.609, 6.298, 19.953], [10.273, 3.026, 21.124], [2.0, 5.607, 24.406], [6.028, 4.886, 16.74], [7.246, 3.013, 23.33], [7.836, 8.568, 13.183], [5.25, 6.4, 20.771], [8.998, 5.607, 24.408], [9.092, 9.097, 19.684], [8.522, 1.404, 18.936], [5.503, 0.345, 24.422], [2.004, 1.603, 22.842], [9.091, 1.298, 20.818], [9.001, 9.384, 23.016], [2.004, 0.345, 24.42], [3.906, 8.002, 21.163], [4.861, 8.998, 15.484], [2.185, 6.971, 20.687], [7.554, 2.965, 21.139], [1.382, 5.283, 19.755], [0.1, 3.357, 13.065], [1.151, 6.647, 16.48], [4.426, 7.14, 16.314], [9.986, 0.072, 15.823], [6.779, 2.447, 17.388], [6.968, 1.252, 9.688], [0.038, 9.852, 17.523], [0.458, 0.448, 20.552], [4.65, 5.958, 17.658], [5.867, 10.047, 20.696], [5.787, 1.174, 19.45], [2.649, 1.241, 16.357], [8.034, 3.659, 12.53], [0.364, 9.336, 19.389], [1.39, 8.052, 15.314], [0.118, 4.214, 17.63], [0.134, 1.853, 16.476], [5.37, 8.066, 13.826], [0.129, 6.115, 18.156], [6.15, 0.379, 10.874], [6.596, 9.47, 16.098], [5.155, 4.432, 19.44], [5.965, 3.64, 14.043], [4.023, 10.56, 20.969], [7.004, 4.659, 15.232], [2.709, 9.045, 16.467], [6.565, 6.505, 12.068]]}, "run_times": ["melt and quench of 2 cells with the learned potential PET-MAD, 64 runs (172 atoms): 2,460 to 5,323 s each on 4 vCPUs (AMD EPYC, Intel Xeon).", "r²SCAN relaxation, 128 runs (172 atoms): 103 to 619 s each on 16 vCPUs (AMD EPYC, Intel Xeon).", "HSE06 single point, 4 runs (172 atoms): 422 to 573 s each on 16 vCPUs (AMD EPYC)."]}